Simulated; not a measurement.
{"formula": "CaLa5Mg6", "space_group": "Cmmm", "property": "Bader charges", "method": {"name": "r²SCAN, with Bader's analysis of the density", "program": "our DFT code", "known_error": "In our tests on over 100 crystals, our DFT code's and VASP's mean charges of an element differed by 0.01 e in the median, and by about 0.3 e at most, in perchlorates, where our DFT code's match a calculation with all the electrons."}, "notes": ["Sites are numbered by element in the order of the structure's list, and are given only where an element's atoms differ by 0.05 e or more.", "A Bader charge is not an oxidation state: in a salt it's usually smaller, and in an alloy it also counts how the atoms share the space.", "Our own script averages the atoms' charges, and gives any maximum of the density on a bond between two like atoms of a non-metal or metalloid to those atoms.", "Electrons between the atoms, as in an electride, count as an atom's unless the density has a maximum there."], "caution": "The crystal's structure or ground state is in some doubt; see the notes after the results.", "structure": {"cell": {"a": 5.621, "b": 16.846, "c": 8.006}, "sites": [["Ca", "2a", 0, 0, 0], ["La", "2d", 0, 0, 0.5], ["La", "4i", 0, 0.3341, 0], ["La", "4j", 0, 0.3297, 0.5], ["Mg", "4l", 0, 0.5, 0.2513], ["Mg", "8n", 0, 0.1654, 0.2473]], "relaxed_in": "r²SCAN", "starting_structure": "a calculated one from the Alexandria database"}, "values": {"mean_charges_e": {"Ca": 1.21, "La": 0.63, "Mg": -0.73}, "charges_of_unlike_sites_e": {"Mg1": -0.79, "Mg2": -0.69}, "mean_basin_volumes_Å3": {"Ca": 17.8, "La": 33.4, "Mg": 32.4}}, "ground_state": {"method": "r²SCAN", "program": "our DFT code", "energy_above_hull_meV_per_atom": 10, "magnetic_order": "ferrimagnetic", "kind_of_order_is_decided_in_this_method": false}, "notes_on_the_results": {"notes": ["The remaining notes are on the crystal's structure and ground state.", "The magnetic order is undecided, since a rougher run with opposed spins, which are slight within the atomic spheres, ended near or below parallel spins and wasn't followed up. DFT often gives a metal weak moments that the real one lacks, so this one's may not be real."]}, "run_times": {"this_property": ["Our DFT code, r²SCAN single point with Bader charges (12 atoms, 216 k-points, spin-polarised): 59 s on 16 vCPUs (AMD EPYC)."]}}